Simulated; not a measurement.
{"formula": "RbLiPtBr6", "space_group": "P312", "property": "electric field gradients and quadrupole couplings", "method": {"name": "r²SCAN+rVV10", "program": "dft", "known_error": "In our tests on 74 crystals, 83 quadrupole couplings of various elements lay typically 10% from the measured ones, and within 25% four times in five, though small ones can be far off."}, "notes": ["The gradients are for atoms at rest. Vzz is the tensor's principal value of largest size. A coupling is the size of eQVzz/h, for the isotope's tabulated quadrupole moment Q (Stone, IAEA, INDC(NDS)-0833, 2021).", "Spin–orbit coupling is left out, which can move the gradients at and beside Pt. In our tests it moved some heavy elements' by next to nothing, and Bi's in Bi₂Se₃ by over half.", "The remaining notes are on the crystal's structure and ground state.", "In our tests on compounds of Rh, Ir, Pd, Pt or Au with oxygen or a halogen, the gap in r²SCAN+rVV10 was typically 30 to 50% narrower than HSE06's, which may itself be too wide.", "With spin–orbit coupling a gap in r²SCAN+rVV10 is usually too narrow, so it needn't be nearer the real one than the gap without."], "structure": {"cell": {"a": 6.658, "c": 7.603}, "sites": [["Rb", "1a", 0, 0, 0], ["Li", "1d", "1/3", "2/3", 0.5], ["Pt", "1f", "2/3", "1/3", 0.5], ["Br", "6l", 0.372, 0.021, 0.6894]], "relaxed_in": "r²SCAN+rVV10", "starting_structure": "a calculated one from the Alexandria database"}, "values": {"sites": {"Rb": {"Vzz_1e21_V_per_m2": -3.47, "asymmetry": 0.0, "isotope": "87Rb", "quadrupole_coupling_size_MHz": 11.2, "highest_NQR_line_MHz": 5.6}, "Li": {"Vzz_1e21_V_per_m2": 0.023, "asymmetry": 0.0, "isotope": "7Li", "quadrupole_coupling_size_MHz": 0.023, "highest_NQR_line_MHz": 0.011}, "Pt": {"Vzz_1e21_V_per_m2": null}, "Br": {"Vzz_1e21_V_per_m2": 56.9, "asymmetry": 0.16, "Vzz_axis": "towards a neighbouring Pt", "isotope": "79Br", "quadrupole_coupling_size_MHz": 425, "highest_NQR_line_MHz": 213}}}, "ground_state": {"method": "r²SCAN+rVV10", "program": "dft", "energy_above_hull_meV_per_atom": 83, "magnetic_order": "none"}, "notes_on_the_results": {"notes": ["In 10²¹ V/m², Vzz comes out as +1.53 (asymmetry 0.00) at Pt. That isn't given as a value, since it's what is left of large parts that cancel, on which our codes have disagreed.", "By Löwdin's projections, Br's p orbital along the axis of Vzz holds 1.48 electrons, and the two across it 1.96 each on average. These counts move charge from anions to cations, so they compare only between sites with like neighbours, and to about 0.03 electron. In our tests such counts followed large changes of a gradient, but not always those of about 10%."]}, "run_times": {"this_property": ["r²SCAN+rVV10 single point with electric field gradients (9 atoms, 150 k-points): 41 s on 4 vCPUs (Intel Xeon).", "r²SCAN+rVV10 single point (9 atoms, 150 k-points): 45 s on 4 vCPUs (Intel Xeon).", "Together these used 5.7 vCPU-minutes."]}}